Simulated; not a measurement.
{"formula": "GdGa2", "space_group": "P6/mmm", "property": "orbital make-up of the electronic states", "method": {"name": "r²SCAN, with Löwdin's projections of the states", "program": "our DFT code", "known_error": "In our tests on 61 crystals, our DFT code and VASP agreed within 0.05 eV on a centre and 1 point on a share nine times in ten, but another choice of orbitals often changes a share by 10 to 60% of itself, and typically moves a centre by 0.1 eV, or by 0.3 for an early metal's d and 0.7 for a metal's p."}, "notes": ["Our DFT code projects the states on free atoms' orbitals, made orthogonal by Löwdin's method, and our own script averages over energy, so counts and shares are approximate.", "A shell's centre is the mean energy of the middle 80% of its filled states, over all its element's atoms, and its marks are the means around their 10% and 90% points. Its count includes its share of the bonds, so a formally empty shell has one too.", "r²SCAN puts Gd's filled 4f states about 3 eV too high, and its empty ones too low.", "Energies are from the Fermi level, and states are counted down to −12 eV, or −17 for Gd 5d, Ga 4s and Ga 4p. A shell may have gaps between its marks, so its centre is a mean and needn't be a level. Weight in a distant band can pull a mark far out, and the centre too.", "Densities of states are of both spins, and are converged to about 5%, except beside narrow peaks and in dips. Those at the Fermi level are averaged over about 0.1 eV, so beside a steep edge they take in its tail.", "The rest of the states lies in shells that aren't named, such as most elements' outer s, or in no orbital, as between the atoms. Most metals' empty p shells aren't projected on, so their neighbours' counts and shares take in part of that weight.", "The d shell of Gd is wide enough to take in part of the neighbours' states, so its weight in the filled states and at the Fermi level can be too high.", "These states are calculated without spin–orbit coupling, which would split Gd 4f.", "The remaining notes are on the crystal's structure and ground state.", "r²SCAN can choose the wrong magnetic order in a metal."], "caution": "The crystal's structure or ground state is in some doubt; see the notes after the results.", "values": {"filled_shells": {"Gd 5d": {"electrons_per_atom": 2.0, "centre_eV": -2.01, "lower_mark_eV": -7.0, "upper_mark_eV": -0.3}, "Gd 4f": {"electrons_per_atom": 7.0, "centre_eV": -5.45, "lower_mark_eV": -5.5, "upper_mark_eV": -5.4}, "Ga 4s": {"electrons_per_atom": 0.9, "centre_eV": -7.12, "lower_mark_eV": -9.3, "upper_mark_eV": -3.5}, "Ga 4p": {"electrons_per_atom": 2.3, "centre_eV": -2.72, "lower_mark_eV": -7.2, "upper_mark_eV": -0.7}}, "states_at_the_fermi_level_per_eV_per_atom": 0.36, "mean_states_per_eV_per_atom_in_ranges_from_the_fermi_level": {"−1.5 to 0 eV": 0.6, "−0.3 to 0 eV": 0.41, "0 to 0.3 eV": 0.35, "0 to 1.5 eV": 0.47}, "shares_at_the_fermi_level_percent": {"Gd 5d": 63, "Ga 4p": 30, "Gd 4f": 2, "Ga 4s": 2, "the rest": 2}, "states_at_the_fermi_level_per_eV_per_atom_of_its_element": {"Gd 5d": 0.68, "Gd 4f": 0.026, "Ga 4s": 0.01, "Ga 4p": 0.16}}, "structure": {"cell": {"a": 4.197, "c": 4.183}, "sites": [["Gd", "1a", 0, 0, 0], ["Ga", "2d", "1/3", "2/3", 0.5]], "relaxed_in": "r²SCAN", "starting_structure": "a measured one from the Crystallography Open Database"}, "ground_state": {"method": "r²SCAN", "program": "our DFT code", "energy_above_hull_meV_per_atom": 0, "magnetic_order": "antiferromagnetic"}, "notes_on_the_results": {"notes": ["Within 1.5 eV of the Fermi level the density of states, per eV and atom and averaged over about 0.1 eV, is highest (2.70) at the upper end of that range. Within 1.5 eV of the Fermi level it is lowest (0.19) at +1.05 eV.", "The remaining notes are on the crystal's structure and ground state.", "Learned potentials relaxed some other structures of this formula and put them higher, and DFT didn't calculate them, so one may still be lower."]}, "run_times": {"this_property": ["Our DFT code, r²SCAN single point with density of states (6 atoms, 405 k-points, 2,304-point k-mesh for the density of states, spin-polarised): 23 s on 16 vCPUs (AMD EPYC)."]}}